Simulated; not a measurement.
{"formula": "GeRuTe", "space_group": "P2_1/c", "property": "effective masses", "method": {"name": "r²SCAN without spin–orbit coupling or phonons, as the bare bands' conductivity masses, averaged over each edge's carriers at 300 K", "program": "The DFT code and BoltzTraP2 26.3.1", "known_error": "We have no test on the edges of a gap that may lie between d levels, whose masses depend strongly on the functional."}, "notes": ["A carrier's mass is the harmonic mean over directions.", "The distance to the next band is the least at one k-point, among the states within 0.1 eV of the edge.", "Spin–orbit coupling on its heavy atoms can change the masses markedly.", "Coordinates of k are in the reciprocal axes of the conventional cell."], "caution": "Some of these results are doubtful; see the notes after them.", "structure": {"cell": {"a": 6.218, "b": 6.501, "c": 6.538, "beta": 118.25}, "sites": [["Ge", "4e", 0.148, 0.1611, 0.2948], ["Ru", "4e", 0.2465, 0.0013, 0.9922], ["Te", "4e", 0.3361, 0.6213, 0.1601]], "relaxed_in": "r²SCAN", "starting_structure": "a calculated one from the Alexandria database"}, "values": {"electron_mass_mₑ": 0.8, "electron_masses_by_direction_mₑ": {"at 12° from c": 0.6, "at 12° from the normal to the bc plane": 0.65, "along b": 1.8}, "electron_density_of_states_mass_mₑ": 1.4, "effective_density_of_conduction_states_at_300_K_per_cm3": 4.2e+19, "conduction_bottom_at": "near k = (0.53, 0, −0.27)", "distance_to_the_next_conduction_band_eV": 0.37, "hole_mass_mₑ": 0.44, "hole_masses_by_direction_mₑ": {"at 13° from the normal to the ab plane": 0.4, "along b": 0.42, "at 13° from a": 0.51}, "hole_density_of_states_mass_mₑ": 1.4, "effective_density_of_valence_states_at_300_K_per_cm3": 4.1e+19, "valence_top_at": "near k = (0.33, 0.5, 0.33)", "distance_to_the_next_valence_band_eV": 0.0}, "ground_state": {"method": "r²SCAN", "program": "dft", "energy_above_hull_meV_per_atom": 71, "magnetic_order": "none"}, "notes_on_the_results": {"notes": ["The gap of these bands, 0.39 eV, is well under HSE06's with spin–orbit coupling, 0.79, but HSE06 can overstate the gaps of such compounds, so either may be the nearer.", "The remaining notes are on the crystal's structure and ground state.", "In r²SCAN, a gap as narrow as this crystal's is often half the real one, or less."]}, "run_times": {"this_property": ["r²SCAN single point with band energies, 6 runs (12 atoms, 5×5×5 k-mesh): from 6 s (bands at 48 k-points) to 21 s (bands at 320 k-points) on 16 vCPUs (AMD EPYC), summing to 90 s.", "r²SCAN single point with band energies (12 atoms, 5×5×5 k-mesh, bands at 2 k-points): 14 s on 4 vCPUs (AMD EPYC).", "BoltzTraP2, band interpolation and Boltzmann transport (12 atoms, 6 bands, 610 irreducible k-points): 33 s on 4 vCPUs (AMD EPYC).", "Together these used 27 vCPU-minutes."]}}